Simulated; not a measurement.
{"formula": "FeAsS", "space_group": "P2_1/c", "property": "effective masses", "method": {"name": "r²SCAN without spin–orbit coupling or phonons, as the bare bands' conductivity masses, averaged over each edge's carriers at 300 K", "program": "The DFT code and BoltzTraP2 26.3.1", "known_error": "We have no test on the edges of a gap that may lie between d levels, whose masses depend strongly on the functional."}, "notes": ["A carrier's mass is the harmonic mean over directions.", "The distance to the next band is the least at one k-point, among the states within 0.1 eV of the edge.", "Spin–orbit coupling splits a degenerate valence top, and can make the holes' density-of-states mass lighter.", "Coordinates of k are in the reciprocal axes of the conventional cell."], "caution": "Some of these results are doubtful; see the notes after them.", "values": {"electron_mass_mₑ": 3.0, "electron_masses_by_direction_mₑ": {"at 21° from the normal to the ab plane": 2.3, "at 21° from a": 3.1, "along b": 4.0}, "electron_density_of_states_mass_mₑ": 2.9, "effective_density_of_conduction_states_at_300_K_per_cm3": 1.2e+20, "conduction_bottom_at": "Γ", "distance_to_the_next_conduction_band_eV": 0.39, "hole_mass_mₑ": 2.6, "hole_masses_by_direction_mₑ": {"along b": 1.7, "at 7° from the normal to the bc plane": 2.5, "at 7° from c": 5.6}, "hole_density_of_states_mass_mₑ": 9.0, "effective_density_of_valence_states_at_300_K_per_cm3": 6.8e+20, "valence_top_at": "zone-boundary point k = (0, 0.5, 0.5)", "distance_to_the_next_valence_band_eV": 0.0}, "structure": {"cell": {"a": 5.697, "b": 5.643, "c": 5.715, "beta": 111.72}, "sites": [["Fe", "4e", 0.2126, 0.0087, 0.2038], ["As", "4e", 0.3527, 0.6304, 0.1288], ["S", "4e", 0.1524, 0.1304, 0.8225]], "relaxed_in": "r²SCAN", "starting_structure": "a measured one from the Crystallography Open Database"}, "ground_state": {"method": "r²SCAN", "program": "dft", "energy_above_hull_meV_per_atom": 5, "magnetic_order": "none"}, "notes_on_the_results": {"notes": ["Two bands meet at the valence top.", "HSE06 puts the valence top at zone-boundary point k = (0.5, 0.5, −0.5), so the holes' masses may differ from these.", "The remaining notes are on the crystal's structure and ground state.", "At its size, the gap in r²SCAN is typically 20 to 40% too narrow, by our tests, and can be under half the real one."]}, "run_times": {"this_property": ["r²SCAN single point with band energies, 5 runs (12 atoms, 150 k-points): from 8 s (bands at 102 k-points) to 15 s (bands at 293 k-points) on 16 vCPUs (AMD EPYC), summing to 60 s.", "r²SCAN single point with band energies (12 atoms, 150 k-points, bands at 1 k-point): 18 s on 4 vCPUs (Intel Xeon).", "BoltzTraP2, band interpolation and Boltzmann transport (12 atoms, 8 bands, 609 irreducible k-points): 9 s on 4 vCPUs (Intel Xeon).", "Together these used 18 vCPU-minutes."]}}